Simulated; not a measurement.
{"formula": "ZnGa2O4", "space_group": "Fd-3m", "property": "barrier to an ion's migration", "of": {"ion": "O", "charge": -2, "mechanism": "vacancy", "path": "the easiest"}, "method": {"name": "r²SCAN in a supercell, on paths from nudged elastic bands in the learned potential PET-MAD", "program": "The DFT code, with UPET 0.3.1 and ASE 3.30 for the paths", "known_error": "For doubly charged ions in crystals without moments we have compared only four barriers with measurements, which plain r²SCAN missed by 0.1 to 0.3 eV, three of them too low."}, "notes": ["The barrier is the least energy, above the lowest form of one isolated vacancy, at which the hops that were found join into an endless path. The energy to make the vacancy, its binding to other defects, and zero-point motion are left out.", "The supercell has 56 atoms and repeats every 8.3 Å, with the crystal's lattice held. The vacancy is made by removing O²⁻, against a uniform background charge, so no polaron goes with it.", "The potential's own values come from structures that the learned potential PET-MAD relaxed and DFT didn't. The potential was trained on r²SCAN, and has no notion of charge.", "Fixed settings of the search for hops, unless a run says otherwise: BFGS relaxes the defect's forms to 0.015 eV/Å or for 150 steps, whichever comes first. A band starts with 5 to 9 images between its ends, and has springs of 1 eV/Å² and the improved tangent. FIRE moves it to 0.3 eV/Å or for 25 steps, and then, with its top image climbing and looser limits for the others, to 0.04 eV/Å or for 80 steps. A band that passes a resting place is split there. A top image that hasn't settled is then moved on its own, by BFGS. A hop is given up if its ends relax to other places, if over 0.12 eV/Å is left on its top image, or if an atom jumps over 2.2 Å between images. In a larger cell BFGS relaxes each form and saddle to 0.01 eV/Å or for 110 steps, with a saddle kept from moving along its band. Any band still running 120 minutes into the search is stopped, and so is any relaxation at 180 minutes.", "Fixed settings of DFT's correction of a hop: it takes up to 10 quasi-Newton steps, which start from the potential's force constants and move no atom over 0.2 Å. They end once the next is predicted to change the energy by under 0.02 eV, or 0.06 after the last that is allowed, and that change is added. A saddle whose first forces reach 0.15 eV/Å (rms) is also tested by a step off it, if any step is left.", "The remaining notes are on the crystal's structure and ground state.", "The gap in r²SCAN is typically 20 to 30% too narrow, by our tests."], "caution": "Some of these results are doubtful; see the notes after them.", "structure": {"origin_choice": 2, "cell": {"a": 8.328}, "sites": [["Zn", "8a", 0.125, 0.125, 0.125], ["Ga", "16d", 0.5, 0.5, 0.5], ["O", "32e", 0.2616, 0.2616, 0.2616]], "relaxed_in": "r²SCAN", "starting_structure": "a calculated one from the Materials Project"}, "values": {"barrier_eV": 1.24, "path_crosses_the_crystal": "in all three directions", "hops_calculated_in_DFT": [{"between": "two O sites", "length_Å": 2.95, "saddle_above_the_lowest_form_eV": 1.24}], "neighbours_of_the_moving_ion": {"at_the_limiting_saddle": "1 Ga at 1.84 Å and 2 Zn at 2.05 Å", "nearest_other_atom_there": "O at 2.62 Å", "nearest_Ga_there_had_they_not_moved": "1.73 Å", "nearest_Ga_when_it_is_on_its_lattice_site": "3 at 1.99 Å"}, "by_the_learned_potential_alone": {"barrier_without_size_correction_eV": 1.43, "energies_along_the_limiting_hop_without_size_correction_eV": [0.01, 0.28, 1.08, 1.43, 1.14, 0.47, 0.02], "limiting_hop_bows_by_Å": 0.4}}, "ground_state": {"method": "r²SCAN", "program": "dft", "energy_above_hull_meV_per_atom": 0, "magnetic_order": "none"}, "notes_on_the_results": {"notes": ["The barrier isn't corrected for the strain between the defect and its periodic copies, which is often worth 0.1 eV. The potential's correction, from a cell of 224 atoms (14.4 Å), wasn't applied, since its energies, on structures that it relaxed and DFT didn't, shift there against each other by up to 0.18 eV, which for an anion's vacancy may come from a change of its charge in the potential, and not from strain. By a sum over point charges, the charge's interaction with its copies makes the barrier too high by about 0.7 eV divided by the static permittivity, which wasn't calculated.", "On the potential's vacancy and saddle, r²SCAN found forces of 0.79 eV/Å (rms). Relaxing them in r²SCAN moved atoms by up to 1.02 Å. That took 6 steps for the vacancy and 1 step for the saddle.", "The saddle that limits the potential's easiest path in the larger cell lies there at 1.26 eV, against 1.43 eV in the supercell, so the cell's size may matter more than usual.", "In the supercell the potential has 1.43 eV for the saddle that limits its own easiest path, and on the same structures, with no atom moved, a second potential, PET-OMat, has 3.23 eV.", "The search follows a limited number of forms and hops, and can miss a lower path. Of 4 candidate hops, 3 were followed to a saddle.", "The remaining notes are on the crystal's structure and ground state.", "Learned potentials relaxed some other structures of this formula and put them higher, and DFT didn't calculate them, so one may still be lower."]}, "run_times": {"this_property": ["The learned potential PET-MAD, relaxations and nudged elastic bands for a vacancy's hops (55 atoms, at least 3 paths, minima and saddles relaxed again with 223 atoms): 2.5 min on 16 vCPUs (Intel Xeon).", "The learned potential PET-MAD, finite-difference Hessian to precondition DFT's steps, 2 runs (55 atoms): 31 to 35 s each on 4 vCPUs (Intel Xeon).", "r²SCAN single point, 10 runs (55 atoms, 1 k-point, charged cell): 6 s each on 4 vCPUs (AMD EPYC), summing to 60 s.", "Together these used 49 vCPU-minutes."]}}